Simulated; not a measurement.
{"formula": "Hf", "space_group": "P6_3/mmc", "property": "dilute substitutional solute", "of": {"solute": "Ag"}, "method": {"name": "r²SCAN supercell, relaxed in a fixed cell and corrected for its strain", "program": "dft", "known_error": "In pure non-magnetic metals, plain r²SCAN missed 22 measured heats of solution by 0.13 eV on average and up to 0.5, 32 changes of volume by 0.6 Å³ and up to 3.8, with transition metals' the worst, and 18 bindings with a vacancy by 0.07 eV and up to 0.2, and all three heats at saturation were 0.3 to 0.7 eV too high."}, "notes": ["One atom of Ag took the place of one of Hf in a supercell of 48 atoms that repeats every 10.1 Å, and the atoms were relaxed in the fixed cell.", "No site between the atoms was calculated. Each relaxation kept its starting symmetry, so a lower form with less would have been missed. Zero-point motion and the entropy of vibrations are left out.", "The values leave out spin–orbit coupling."], "caution": "The crystal's structure or ground state is in some doubt; see the notes after the results.", "values": {"replaces": "Hf", "heat_of_solution_from_its_element_eV": 0.48, "heat_of_solution_at_saturation_eV": 0.8, "change_of_volume_Å3_per_solute_atom": -5.9}, "structure": {"cell": {"a": 3.198, "c": 5.047}, "sites": [["Hf", "2c", "1/3", "2/3", 0.25]], "relaxed_in": "r²SCAN", "starting_structure": "a measured one from the Crystallography Open Database"}, "ground_state": {"method": "r²SCAN", "program": "dft", "energy_above_hull_meV_per_atom": 0, "magnetic_order": "none"}, "notes_on_the_results": {"notes": ["Its heat of solution is 0.48 eV, counted from fcc Ag (space group Fm-3m). At saturation the heat is 0.80 eV, with a chemical potential, counted from the element at 0 K, of −0.32 eV for Ag, in equilibrium with solid Hf₂Ag from the Materials Project. The higher that is, the less dissolves.", "Relaxing moves the nearest atoms: 12 Hf by 0.02 Å inwards on average. By the cell's stress and the host's bulk modulus, each atom of Ag would shrink the crystal by 5.9 Å³, or 26% of a mean atom's volume. The Ag has next to no moment.", "The remaining notes are on the crystal's structure and ground state.", "Learned potentials relaxed some other structures of this formula and put them higher, and DFT didn't calculate them, so one may still be lower."]}, "run_times": {"this_property": ["Choice of a supercell: 3 s on 16 vCPUs (Intel Xeon).", "r²SCAN single point, 3 runs (2 atoms, 3,888 k-points): 6 to 7 s each on 4 vCPUs (AMD EPYC), summing to 20 s.", "r²SCAN single point, 2 runs (48 atoms): 2.2 min (3×3×3 k-mesh, spin-polarised) and 2.9 min (162 k-points) on 16 vCPUs (AMD EPYC).", "r²SCAN relaxation in a fixed cell, 2 runs (48 atoms, 3×3×3 k-mesh, 4 steps): 75 to 81 s each on 16 vCPUs (AMD EPYC).", "Together these used 2.1 vCPU-hours.", "Its runs, timed or not, include those on the perfect crystal, but not any shared ones behind its elements' energies and its competing phases."]}}